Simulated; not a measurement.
{"material": "ScGa₃ on AlN(000-1)", "family": "contacts to nitride semiconductors", "design": {"semiconductor": "AlN", "face": "(000-1)", "contact": "ScGa3"}, "name": "ScGa₃ on AlN(000-1)", "semiconductor": "AlN", "semiconductor_face": "(000-1)", "contact": "ScGa3", "contact_structure": "relaxed from COD 1523115", "contact_space_group": "Pm-3m", "spin": "none, so any magnetic order is left out", "terminating_element": null, "segregated_element": null, "method": "Periodic cells of alternating semiconductor and contact, each with two interfaces and its own orientation of the contact, which takes the strain. The learned potential PET-MAD chose each cell's endings and arrangement. Our DFT code then relaxed all but the semiconductor's middle in r²SCAN (PAW, 480 eV). A barrier joins r²SCAN's Fermi level to the bulk's HSE06 band edges through the electrostatic potential in that middle, with spin–orbit coupling in the valence edge. It is the named face's, and the interface energy is the mean of that face's and the opposite one's. The interface energy is against the bulk semiconductor and the strained contact, whose strain energy is the learned potential's, at the chemical potentials given, which are in the middle of any range that is left free, and against the pure element for any added atoms. That with no reservoir has each cell at the potentials that favour it least, of those that the two crystals allow. A relaxation has settled once its forces are under 0.12 eV/Å and the next step promises under 0.03 eV, or once they are under 0.35 eV/Å and two steps have gained under 0.03 eV.", "check_against_measurements": {"summary": "This method failed its comparison with measurements on such contacts. Against published electron barriers of 13 contacts on GaN and AlN, it was 1.16 eV off (root mean square), though studies of n-type and p-type layers differ by more than that among themselves. Within one study, the difference between two contacts was 1.00 eV off, which is worse than the 0.42 eV of predicting none. AlGaN₂, BN, most compounds and interface energies are unchecked. That comparison came before the search was made to favour stoichiometric faces, and a rerun of most of its cases was still worse than predicting none. The calculated gaps of GaN and AlN are 3.15 and 5.61 eV, against a measured 3.43 (Liu et al., MRS Proceedings) and 6.02 (Physical Review B 82, 075208, 2010). So these values are this method's, and aren't known to be a real contact's.", "properties": {}}, "notes": ["on this polar face the barrier is rough, as the potential's slope in the semiconductor's middle is followed in a straight line to the face", "every interface is clean and at 0 K; the search lets the outer 3 to 4 Å of each crystal mix, which for a reactive metal can take up most or all of the contact, as that may be only 11 Å thick", "the search is short and can miss the lowest arrangement, and the barriers have no image lowering or band bending", "the k-mesh is shifted to leave out the zone's centre, so states at a band's very edge aren't sampled; a negative barrier means that the Fermi level lies in the band, and its size is rough", "VASP supplied the band edges' small steps from the k-mesh to the true extrema, and the spin–orbit shift", "in choosing the cells, any more or less N than a stoichiometric face has was priced at whichever end of the semiconductor's range of chemical potentials favours it least", "the search could add or remove outer atoms, so the element that meets the contact needn't be the one that usually ends this face"], "electron_barrier_eV": 2.36, "hole_barrier_eV": 3.25, "hse06_band_gap_eV": 5.61, "interface_energy_J_per_m2": 1.5, "interface_energy_with_no_reservoir_J_per_m2": 1.77, "values_are": "means over the cells", "cells_without_a_result": 0, "barrier_standard_error_eV": 0.34, "barrier_standard_error_is": "from these cells' scatter", "chemical_potentials_against_the_elements_eV": {"Al": -1.63, "N": -1.63, "Sc": -1.04, "Ga": -0.35}, "cells": [{"contact_face": "(100)", "contact_strains_percent": [-2.9, -6.6], "area_angstrom2": 75.2, "formula": "Al81Ga56N81Sc21", "electron_barrier_eV": 2.22, "hole_barrier_eV": 3.38, "interface_energy_J_per_m2": 1.44, "rough_electron_barrier_at_the_opposite_face_eV": 2.47, "k_mesh": [6, 2, 1], "largest_force_eV_per_angstrom": 0.099, "relaxation_settled": true, "thickest_mixed_layer_angstrom": 0.0, "contact_atoms": 77, "contact_atoms_over_3.6_angstrom_from_the_semiconductors": 60, "structure_from_the_learned_potential": {"lattice_angstrom": [[4.659, 2.69, 0.0], [-9.318, 10.759, 0.0], [-1.037, 0.354, 40.138]], "species": ["Ga", "Sc", "Sc", "Sc", "Sc", "Sc", "Ga", "Ga", "Ga", "Ga", "Ga", "Ga", "Ga", "Ga", "Ga", "Ga", "Ga", "Ga", "Sc", "Ga", "Al", "Al", "Al", "Al", "Al", "Al", "Al", "Al", "Al", "N", "N", "N", "N", "N", "N", "N", "N", "N", "Al", "Al", "Al", "Al", "Al", "Al", "Al", "Al", "Al", "N", "N", "N", "N", "N", "N", "N", "N", "N", "Al", "Al", "Al", "Al", "Al", "Al", "Al", "Al", "Al", "N", "N", "N", "N", "N", "N", "N", "N", "N", "Al", "Al", "Al", "Al", "Al", "Al", "Al", "Al", "Al", "N", "N", "N", "N", "N", "N", "N", "N", "N", "Al", "Al", "Al", "Al", "Al", "Al", "Al", "Al", "Al", "N", "N", "N", "N", "N", "N", "N", "N", "N", "Al", "Al", "Al", "Al", "Al", "Al", "Al", "Al", "Al", "N", "N", "N", "N", "N", "N", "N", "N", "N", "Al", "Al", "Al", "Al", "Al", "Al", "Al", "Al", "Al", "N", "N", "N", "N", "N", "N", "N", "N", "N", "Al", "Al", "Al", "Al", "Al", "Al", "Al", "Al", "Al", "N", "N", "N", "N", "N", "N", "N", "N", "N", "Al", "Al", "Al", "Al", "Al", "Al", "Al", "Al", "Al", "N", "N", "N", "N", "N", "N", "N", "N", "N", "Sc", "Sc", "Sc", "Sc", "Sc", "Ga", "Ga", "Ga", "Ga", "Ga", "Ga", "Ga", "Ga", "Ga", "Ga", "Ga", "Ga", "Sc", "Sc", "Sc", "Sc", "Sc", "Ga", "Ga", "Ga", "Ga", "Ga", "Ga", "Ga", "Ga", "Ga", "Ga", "Ga", "Ga", "Ga", "Ga", "Ga", "Sc", "Sc", "Sc", "Sc", "Sc", "Ga", "Ga", "Ga", "Ga", "Ga", "Ga", "Ga", "Ga", "Ga", "Ga", "Ga", "Ga", "Ga", "Ga", "Ga"], "cartesian_positions_angstrom": [[1.987, 5.146, -15.46], [0.479, 7.497, -15.354], [-0.286, 3.706, -15.224], [-3.119, 8.448, -15.184], [3.383, 2.665, -15.182], [-6.87, 9.62, -15.138], [-4.535, 10.947, -14.668], [-5.485, 7.16, -14.717], [1.078, 1.293, -14.697], [-1.713, 5.93, -14.538], [-1.244, 7.893, -12.894], [-2.668, 10.384, -12.831], [1.613, 3.133, -12.873], [-6.366, 11.452, -12.789], [-4.878, 8.861, -12.806], [-0.837, 1.856, -12.888], [-8.746, 10.237, -12.804], [-3.525, 6.372, -12.8], [1.486, 6.161, -12.768], [-0.658, 4.531, -12.538], [-3.117, 5.446, -10.263], [-1.547, 8.068, -10.271], [-4.667, 8.101, -10.259], [-3.086, 10.746, -10.25], [-9.278, 10.741, -10.252], [-6.211, 10.787, -10.242], [-1.498, 2.678, -10.253], [1.562, 2.683, -10.246], [-0.046, 5.344, -10.195], [-3.106, 3.591, -9.786], [-3.097, 8.952, -9.665], [-6.222, 8.992, -9.661], [3.127, 3.571, -9.681], [-4.638, 11.638, -9.654], [-4.68, 6.302, -9.658], [1.555, 0.908, -9.636], [-1.562, 6.286, -9.639], [0.019, 3.562, -9.61], [-3.106, 3.59, -7.772], [-3.106, 8.964, -7.744], [-6.214, 8.972, -7.74], [-4.67, 6.285, -7.743], [-4.653, 11.65, -7.738], [3.113, 3.578, -7.746], [-7.762, 11.656, -7.73], [-1.559, 6.286, -7.733], [0.009, 3.576, -7.713], [-3.112, 5.373, -7.197], [0.007, 5.386, -7.197], [-1.565, 2.689, -7.195], [-4.66, 8.073, -7.177], [-3.101, 10.756, -7.176], [-9.315, 10.756, -7.175], [-6.208, 10.76, -7.171], [-1.555, 8.072, -7.169], [1.564, 2.689, -7.164], [-6.209, 10.759, -5.259], [-4.658, 8.071, -5.263], [-3.104, 10.758, -5.262], [-3.108, 5.376, -5.27], [-1.553, 8.072, -5.259], [-1.558, 2.689, -5.268], [0.003, 5.383, -5.269], [0.002, -0.001, -5.26], [1.558, 2.689, -5.255], [1.554, 0.896, -4.687], [-6.211, 8.965, -4.687], [-4.657, 11.655, -4.687], [-4.656, 6.275, -4.691], [-3.106, 8.965, -4.686], [-3.107, 3.586, -4.691], [-1.554, 6.272, -4.696], [3.108, 3.589, -4.688], [-0.003, 3.588, -4.698], [1.553, 0.897, -2.781], [-6.212, 8.966, -2.781], [-4.659, 11.656, -2.781], [-4.659, 6.276, -2.781], [-3.106, 8.966, -2.781], [-3.106, 3.586, -2.781], [-1.553, 6.276, -2.781], [3.106, 3.586, -2.781], [0.0, 3.586, -2.781], [-6.212, 10.759, -2.193], [-4.659, 8.069, -2.193], [-3.106, 10.759, -2.193], [-3.106, 5.38, -2.193], [-1.553, 8.069, -2.193], [-1.553, 2.69, -2.193], [0.0, 5.38, -2.193], [0.0, 0.0, -2.193], [1.553, 2.69, -2.193], [-6.212, 10.759, -0.294], [-4.659, 8.069, -0.294], [-3.106, 10.759, -0.294], [-3.106, 5.38, -0.294], [-1.553, 8.069, -0.294], [-1.553, 2.69, -0.294], [0.0, 5.38, -0.294], [0.0, 0.0, -0.294], [1.553, 2.69, -0.294], [1.553, 0.897, 0.294], [-6.212, 8.966, 0.294], [-4.659, 11.656, 0.294], [-4.659, 6.276, 0.294], [-3.106, 8.966, 0.294], [-3.106, 3.586, 0.294], [-1.553, 6.276, 0.294], [3.106, 3.586, 0.294], [0.0, 3.586, 0.294], [1.553, 0.897, 2.193], [-6.212, 8.966, 2.193], [-4.659, 11.656, 2.193], [-4.659, 6.276, 2.193], [-3.106, 8.966, 2.193], [-3.106, 3.586, 2.193], [-1.553, 6.276, 2.193], [3.106, 3.586, 2.193], [0.0, 3.586, 2.193], [-6.212, 10.759, 2.781], [-4.659, 8.069, 2.781], [-3.106, 10.759, 2.781], [-3.106, 5.38, 2.781], [-1.553, 8.069, 2.781], [-1.553, 2.69, 2.781], [0.0, 5.38, 2.781], [0.0, 0.0, 2.781], [1.553, 2.69, 2.781], [-6.213, 10.765, 4.666], [-4.666, 8.068, 4.668], [-3.106, 10.757, 4.667], [-3.105, 5.378, 4.667], [-1.556, 8.062, 4.667], [-1.548, 2.693, 4.68], [0.006, 5.376, 4.667], [0.005, 0.004, 4.677], [1.557, 2.694, 4.672], [1.559, 0.906, 5.294], [-6.218, 8.976, 5.276], [-4.659, 11.653, 5.275], [-4.663, 6.268, 5.269], [-3.111, 8.96, 5.27], [-3.109, 3.588, 5.286], [-1.546, 6.264, 5.282], [3.106, 3.588, 5.289], [0.009, 3.591, 5.301], [-4.679, 6.262, 7.144], [-3.127, 8.948, 7.147], [-4.651, 11.65, 7.15], [-1.541, 6.256, 7.16], [-6.227, 8.984, 7.156], [-3.108, 3.598, 7.165], [3.108, 3.589, 7.171], [1.569, 0.914, 7.182], [0.019, 3.596, 7.191], [-4.697, 8.05, 7.738], [-9.304, 10.754, 7.747], [-1.552, 2.706, 7.758], [-1.575, 8.04, 7.755], [-3.1, 10.744, 7.76], [-3.106, 5.395, 7.779], [-6.199, 10.78, 7.818], [0.02, 5.385, 7.845], [1.562, 2.699, 7.851], [-4.648, 13.417, 9.597], [-4.757, 7.997, 9.598], [-1.575, 2.713, 9.611], [-1.652, 8.024, 9.616], [-3.084, 10.692, 9.628], [-3.133, 5.437, 9.646], [-6.138, 10.82, 9.713], [0.092, 5.411, 9.742], [1.625, 2.727, 9.758], [-3.216, 8.886, 10.213], [-4.749, 6.21, 10.257], [3.208, 3.642, 10.256], [-4.544, 11.666, 10.345], [-6.223, 9.015, 10.336], [-3.039, 3.687, 10.361], [-7.798, 11.617, 10.397], [-0.048, 3.573, 10.413], [-1.513, 6.255, 10.436], [0.008, 1.777, 11.86], [-7.758, 9.755, 11.852], [-1.621, 4.522, 11.883], [-0.434, 7.79, 12.096], [-4.229, 9.087, 12.122], [2.364, 3.034, 12.671], [-1.836, 10.201, 12.843], [4.324, 2.452, 14.14], [-1.88, 2.412, 14.102], [1.913, 1.042, 14.215], [-3.27, 4.696, 14.238], [0.359, 3.696, 14.141], [-0.948, 6.003, 14.286], [-2.344, 8.204, 14.333], [-4.502, 7.004, 14.326], [-6.045, 9.631, 14.324], [-3.88, 10.911, 14.341], [-4.192, 8.945, 16.543], [-0.471, 7.892, 16.516], [2.331, 3.042, 16.407], [-7.925, 10.008, 16.536], [-1.383, 4.069, 16.509], [-6.527, 7.609, 16.004], [-2.768, 6.492, 16.595], [0.013, 1.676, 16.026], [-5.598, 11.36, 16.692], [0.923, 5.476, 16.134], [-3.692, 10.821, 18.66], [-4.71, 7.08, 18.598], [-1.854, 2.186, 18.556], [1.852, 1.148, 18.608], [-0.875, 5.96, 18.57], [-2.319, 8.463, 18.6], [-3.265, 4.583, 18.574], [4.196, 2.505, 18.601], [-6.073, 9.452, 18.653], [0.5, 3.551, 18.56], [-4.206, 8.939, 20.712], [-0.455, 7.842, 20.678], [2.348, 3.008, 20.732], [-7.918, 10.005, 20.772], [-1.386, 4.086, 20.648], [-6.519, 7.571, 20.941], [-2.804, 6.533, 20.516], [0.017, 1.664, 20.591], [-5.587, 11.348, 20.828], [0.955, 5.416, 20.82], [-3.712, 10.784, 22.927], [-4.629, 7.015, 22.815], [-1.779, 2.192, 22.816], [1.839, 1.13, 22.901], [-0.983, 5.958, 22.749], [-2.361, 8.335, 22.787], [-3.232, 4.67, 22.774], [4.198, 2.449, 22.901], [-6.036, 9.476, 22.918], [0.479, 3.518, 22.807]]}, "structure_relaxed_in_r2scan": {"lattice_angstrom": [[4.659, 2.69, 0.0], [-9.318, 10.759, 0.0], [-1.044, 0.287, 39.991]], "species": ["Ga", "Sc", "Sc", "Sc", "Sc", "Sc", "Ga", "Ga", "Ga", "Ga", "Ga", "Ga", "Ga", "Ga", "Ga", "Ga", "Ga", "Ga", "Sc", "Ga", "Al", "Al", "Al", "Al", "Al", "Al", "Al", "Al", "Al", "N", "N", "N", "N", "N", "N", "N", "N", "N", "Al", "Al", "Al", "Al", "Al", "Al", "Al", "Al", "Al", "N", "N", "N", "N", "N", "N", "N", "N", "N", "Al", "Al", "Al", "Al", "Al", "Al", "Al", "Al", "Al", "N", "N", "N", "N", "N", "N", "N", "N", "N", "Al", "Al", "Al", "Al", "Al", "Al", "Al", "Al", "Al", "N", "N", "N", "N", "N", "N", "N", "N", "N", "Al", "Al", "Al", "Al", "Al", "Al", "Al", "Al", "Al", "N", "N", "N", "N", "N", "N", "N", "N", "N", "Al", "Al", "Al", "Al", "Al", "Al", "Al", "Al", "Al", "N", "N", "N", "N", "N", "N", "N", "N", "N", "Al", "Al", "Al", "Al", "Al", "Al", "Al", "Al", "Al", "N", "N", "N", "N", "N", "N", "N", "N", "N", "Al", "Al", "Al", "Al", "Al", "Al", "Al", "Al", "Al", "N", "N", "N", "N", "N", "N", "N", "N", "N", "Al", "Al", "Al", "Al", "Al", "Al", "Al", "Al", "Al", "N", "N", "N", "N", "N", "N", "N", "N", "N", "Sc", "Sc", "Sc", "Sc", "Sc", "Ga", "Ga", "Ga", "Ga", "Ga", "Ga", "Ga", "Ga", "Ga", "Ga", "Ga", "Ga", "Sc", "Sc", "Sc", "Sc", "Sc", "Ga", "Ga", "Ga", "Ga", "Ga", "Ga", "Ga", "Ga", "Ga", "Ga", "Ga", "Ga", "Ga", "Ga", "Ga", "Sc", "Sc", "Sc", "Sc", "Sc", "Ga", "Ga", "Ga", "Ga", "Ga", "Ga", "Ga", "Ga", "Ga", "Ga", "Ga", "Ga", "Ga", "Ga", "Ga"], "cartesian_positions_angstrom": [[1.986, 5.242, -15.412], [0.525, 7.576, -15.36], [-0.278, 3.783, -15.22], [-3.071, 8.533, -15.167], [3.383, 2.765, -15.146], [-6.855, 9.691, -15.103], [-4.515, 11.016, -14.72], [-5.456, 7.275, -15.029], [1.098, 1.356, -14.813], [-1.661, 6.021, -14.557], [-1.197, 7.968, -12.886], [-2.64, 10.393, -12.858], [1.605, 3.198, -12.869], [-6.337, 11.522, -12.787], [-4.855, 8.822, -12.874], [-0.84, 1.914, -12.894], [-8.705, 10.281, -12.789], [-3.48, 6.414, -12.801], [1.483, 6.204, -12.794], [-0.673, 4.576, -12.548], [-3.104, 5.447, -10.306], [-1.545, 8.063, -10.293], [-4.667, 8.093, -10.292], [-3.095, 10.744, -10.299], [-9.279, 10.735, -10.271], [-6.212, 10.796, -10.276], [-1.501, 2.67, -10.286], [1.557, 2.684, -10.263], [-0.052, 5.344, -10.214], [-3.106, 3.589, -9.771], [-3.101, 8.952, -9.675], [-6.221, 8.993, -9.683], [3.126, 3.564, -9.675], [-4.637, 11.636, -9.652], [-4.675, 6.3, -9.662], [1.553, 0.908, -9.636], [-1.56, 6.289, -9.626], [0.016, 3.561, -9.605], [-3.107, 3.59, -7.797], [-3.105, 8.965, -7.772], [-6.214, 8.972, -7.772], [-4.669, 6.284, -7.766], [-4.651, 11.646, -7.757], [3.113, 3.575, -7.764], [-7.762, 11.655, -7.746], [-1.559, 6.286, -7.746], [0.007, 3.575, -7.729], [-3.112, 5.374, -7.187], [0.006, 5.384, -7.185], [-1.566, 2.688, -7.187], [-4.66, 8.075, -7.178], [-3.098, 10.756, -7.171], [-9.315, 10.753, -7.168], [-6.208, 10.758, -7.167], [-1.557, 8.075, -7.165], [1.563, 2.687, -7.157], [-6.21, 10.757, -5.269], [-4.66, 8.071, -5.276], [-3.102, 10.757, -5.273], [-3.11, 5.375, -5.279], [-1.554, 8.072, -5.27], [-1.56, 2.688, -5.278], [0.003, 5.383, -5.278], [0.002, -0.002, -5.269], [1.557, 2.688, -5.264], [1.554, 0.896, -4.676], [-6.211, 8.965, -4.677], [-4.657, 11.655, -4.679], [-4.657, 6.276, -4.681], [-3.107, 8.965, -4.678], [-3.107, 3.586, -4.679], [-1.555, 6.273, -4.686], [3.108, 3.589, -4.677], [-0.003, 3.587, -4.686], [1.553, 0.897, -2.781], [-6.212, 8.966, -2.781], [-4.659, 11.656, -2.781], [-4.659, 6.276, -2.781], [-3.106, 8.966, -2.781], [-3.106, 3.586, -2.781], [-1.553, 6.276, -2.781], [3.106, 3.586, -2.781], [0.0, 3.586, -2.781], [-6.212, 10.759, -2.193], [-4.659, 8.069, -2.193], [-3.106, 10.759, -2.193], [-3.106, 5.38, -2.193], [-1.553, 8.069, -2.193], [-1.553, 2.69, -2.193], [0.0, 5.38, -2.193], [0.0, 0.0, -2.193], [1.553, 2.69, -2.193], [-6.212, 10.759, -0.294], [-4.659, 8.069, -0.294], [-3.106, 10.759, -0.294], [-3.106, 5.38, -0.294], [-1.553, 8.069, -0.294], [-1.553, 2.69, -0.294], [0.0, 5.38, -0.294], [0.0, 0.0, -0.294], [1.553, 2.69, -0.294], [1.553, 0.897, 0.294], [-6.212, 8.966, 0.294], [-4.659, 11.656, 0.294], [-4.659, 6.276, 0.294], [-3.106, 8.966, 0.294], [-3.106, 3.586, 0.294], [-1.553, 6.276, 0.294], [3.106, 3.586, 0.294], [0.0, 3.586, 0.294], [1.553, 0.897, 2.193], [-6.212, 8.966, 2.193], [-4.659, 11.656, 2.193], [-4.659, 6.276, 2.193], [-3.106, 8.966, 2.193], [-3.106, 3.586, 2.193], [-1.553, 6.276, 2.193], [3.106, 3.586, 2.193], [0.0, 3.586, 2.193], [-6.212, 10.759, 2.781], [-4.659, 8.069, 2.781], [-3.106, 10.759, 2.781], [-3.106, 5.38, 2.781], [-1.553, 8.069, 2.781], [-1.553, 2.69, 2.781], [0.0, 5.38, 2.781], [0.0, 0.0, 2.781], [1.553, 2.69, 2.781], [-6.214, 10.763, 4.677], [-4.667, 8.066, 4.683], [-3.106, 10.757, 4.679], [-3.107, 5.377, 4.678], [-1.559, 8.062, 4.679], [-1.551, 2.691, 4.69], [0.004, 5.375, 4.676], [0.003, 0.001, 4.687], [1.554, 2.692, 4.682], [1.556, 0.904, 5.279], [-6.218, 8.975, 5.265], [-4.659, 11.652, 5.262], [-4.664, 6.265, 5.258], [-3.112, 8.961, 5.262], [-3.11, 3.587, 5.272], [-1.547, 6.264, 5.266], [3.105, 3.586, 5.273], [0.006, 3.589, 5.284], [-4.679, 6.258, 7.155], [-3.127, 8.948, 7.162], [-4.653, 11.648, 7.157], [-1.544, 6.254, 7.162], [-6.228, 8.982, 7.167], [-3.107, 3.594, 7.172], [3.108, 3.586, 7.178], [1.566, 0.908, 7.184], [0.014, 3.594, 7.191], [-4.696, 8.047, 7.711], [-9.307, 10.752, 7.728], [-1.552, 2.701, 7.735], [-1.576, 8.036, 7.733], [-3.104, 10.746, 7.739], [-3.105, 5.391, 7.75], [-6.201, 10.78, 7.787], [0.016, 5.384, 7.812], [1.556, 2.696, 7.811], [-4.652, 13.411, 9.605], [-4.75, 7.996, 9.593], [-1.578, 2.705, 9.613], [-1.647, 8.023, 9.62], [-3.082, 10.707, 9.639], [-3.128, 5.426, 9.646], [-6.152, 10.805, 9.711], [0.083, 5.409, 9.734], [1.602, 2.714, 9.728], [-3.212, 8.895, 10.17], [-4.739, 6.204, 10.208], [3.184, 3.625, 10.208], [-4.562, 11.657, 10.316], [-6.211, 9.008, 10.273], [-3.046, 3.674, 10.31], [-7.802, 11.615, 10.338], [-0.052, 3.571, 10.357], [-1.516, 6.25, 10.396], [0.088, 1.819, 11.904], [-7.821, 9.768, 11.934], [-1.61, 4.518, 11.909], [-0.417, 7.825, 12.114], [-4.205, 9.13, 12.106], [2.442, 3.113, 12.47], [-1.803, 10.236, 12.72], [4.289, 2.507, 14.098], [-1.853, 2.408, 14.054], [1.937, 1.142, 14.151], [-3.246, 4.699, 14.177], [0.43, 3.699, 14.1], [-0.931, 6.008, 14.233], [-2.334, 8.276, 14.27], [-4.511, 7.05, 14.274], [-6.058, 9.648, 14.289], [-3.858, 10.933, 14.328], [-4.189, 8.982, 16.485], [-0.449, 7.906, 16.435], [2.374, 3.068, 16.36], [-7.917, 10.054, 16.485], [-1.396, 4.124, 16.455], [-6.511, 7.63, 16.013], [-2.77, 6.542, 16.466], [0.031, 1.741, 15.972], [-5.582, 11.392, 16.575], [0.941, 5.475, 16.166], [-3.679, 10.844, 18.577], [-4.686, 7.104, 18.514], [-1.83, 2.216, 18.477], [1.851, 1.178, 18.538], [-0.877, 5.994, 18.5], [-2.31, 8.478, 18.519], [-3.251, 4.626, 18.503], [4.223, 2.543, 18.536], [-6.062, 9.469, 18.565], [0.5, 3.558, 18.473], [-4.192, 8.965, 20.64], [-0.442, 7.881, 20.59], [2.362, 3.028, 20.635], [-7.904, 10.033, 20.71], [-1.37, 4.098, 20.555], [-6.512, 7.609, 20.815], [-2.781, 6.553, 20.446], [0.03, 1.686, 20.658], [-5.576, 11.376, 20.578], [0.961, 5.447, 20.649], [-3.704, 10.811, 22.813], [-4.609, 7.044, 22.708], [-1.794, 2.204, 22.721], [1.862, 1.14, 22.814], [-0.941, 5.963, 22.635], [-2.336, 8.343, 22.667], [-3.213, 4.659, 22.657], [4.196, 2.438, 22.814], [-6.013, 9.522, 22.823], [0.503, 3.556, 22.7]]}}, {"contact_face": "(110)", "contact_strains_percent": [1.7, -6.6], "area_angstrom2": 66.8, "formula": "Al72Ga37N72Sc16", "electron_barrier_eV": 1.84, "hole_barrier_eV": 3.77, "interface_energy_J_per_m2": 1.8, "rough_electron_barrier_at_the_opposite_face_eV": 2.24, "k_mesh": [6, 2, 1], "largest_force_eV_per_angstrom": 0.098, "relaxation_settled": true, "thickest_mixed_layer_angstrom": 0.0, "contact_atoms": 53, "contact_atoms_over_3.6_angstrom_from_the_semiconductors": 39, "structure_from_the_learned_potential": {"lattice_angstrom": [[4.659, 2.69, 0.0], [-6.212, 10.759, 0.0], [-0.994, 0.491, 36.631]], "species": ["Ga", "Ga", "Ga", "Sc", "Sc", "Sc", "Ga", "Ga", "Ga", "Ga", "Ga", "Ga", "Sc", "Sc", "Sc", "Ga", "Ga", "Ga", "Al", "Al", "Al", "Al", "Al", "Al", "Al", "Al", "N", "N", "N", "N", "N", "N", "N", "N", "Al", "Al", "Al", "Al", "Al", "Al", "Al", "Al", "N", "N", "N", "N", "N", "N", "N", "N", "Al", "Al", "Al", "Al", "Al", "Al", "Al", "Al", "N", "N", "N", "N", "N", "N", "N", "N", "Al", "Al", "Al", "Al", "Al", "Al", "Al", "Al", "N", "N", "N", "N", "N", "N", "N", "N", "Al", "Al", "Al", "Al", "Al", "Al", "Al", "Al", "N", "N", "N", "N", "N", "N", "N", "N", "Al", "Al", "Al", "Al", "Al", "Al", "Al", "Al", "N", "N", "N", "N", "N", "N", "N", "N", "Al", "Al", "Al", "Al", "Al", "Al", "Al", "Al", "N", "N", "N", "N", "N", "N", "N", "N", "Al", "Al", "Al", "Al", "Al", "Al", "Al", "Al", "N", "N", "N", "N", "N", "N", "N", "N", "Al", "Al", "Al", "Al", "Al", "Al", "Al", "Al", "N", "N", "N", "N", "N", "N", "N", "N", "Sc", "Sc", "Sc", "Ga", "Sc", "Ga", "Ga", "Ga", "Ga", "Ga", "Ga", "Sc", "Sc", "Sc", "Ga", "Ga", "Ga", "Ga", "Ga", "Ga", "Ga", "Ga", "Ga", "Ga", "Ga", "Ga", "Sc", "Sc", "Sc", "Ga", "Ga", "Ga", "Ga", "Ga", "Ga"], "cartesian_positions_angstrom": [[0.313, 2.399, -15.656], [-3.797, 9.539, -15.625], [-1.719, 5.94, -15.654], [0.561, 7.342, -15.611], [2.7, 3.656, -15.477], [-1.495, 10.926, -15.475], [-3.755, 7.164, -14.31], [-3.918, 11.834, -14.194], [-1.909, 3.543, -14.154], [0.455, 4.882, -14.14], [-1.289, 8.553, -13.705], [-1.682, 13.221, -13.368], [0.254, 2.448, -12.839], [-1.738, 6.007, -12.801], [-3.758, 9.402, -12.762], [0.702, 7.13, -12.55], [2.483, 3.982, -12.449], [-1.494, 10.846, -12.428], [-1.562, 8.079, -10.366], [0.03, 5.404, -10.318], [0.029, 0.019, -10.238], [3.114, 5.328, -10.223], [-0.066, 10.759, -10.221], [-3.044, 10.808, -10.212], [1.499, 8.01, -10.211], [1.63, 2.748, -10.18], [-1.58, 6.268, -9.782], [-3.12, 8.962, -9.752], [0.004, 3.598, -9.724], [1.578, 0.924, -9.693], [-0.041, 8.952, -9.678], [1.569, 6.23, -9.624], [-1.542, 11.72, -9.566], [3.179, 3.576, -9.553], [-1.562, 6.273, -7.786], [-3.112, 8.962, -7.77], [-0.003, 3.59, -7.754], [-0.017, 8.961, -7.751], [1.558, 0.903, -7.733], [1.556, 6.259, -7.724], [-1.547, 11.676, -7.684], [3.133, 3.586, -7.673], [-1.567, 8.057, -7.21], [1.549, 8.069, -7.209], [-0.017, 5.381, -7.199], [-3.107, 10.749, -7.185], [1.55, 2.697, -7.178], [-4.65, 8.061, -7.184], [-1.542, 2.699, -7.159], [-6.185, 10.77, -7.127], [-4.652, 8.063, -5.263], [-3.106, 10.753, -5.259], [1.552, 8.071, -5.275], [-1.557, 8.064, -5.274], [3.11, 5.387, -5.249], [-0.008, 5.381, -5.268], [0.011, 0.003, -5.232], [1.551, 2.692, -5.254], [-1.55, 11.649, -4.693], [1.563, 0.9, -4.681], [-0.003, 8.959, -4.701], [-3.104, 8.961, -4.692], [1.547, 6.278, -4.699], [-1.558, 6.275, -4.697], [3.106, 3.589, -4.688], [0.001, 3.592, -4.686], [-1.553, 11.656, -2.781], [1.553, 0.897, -2.781], [0.0, 8.966, -2.781], [-3.106, 8.966, -2.781], [1.553, 6.276, -2.781], [-1.553, 6.276, -2.781], [3.106, 3.586, -2.781], [0.0, 3.586, -2.781], [-4.659, 8.069, -2.193], [-3.106, 10.759, -2.193], [1.553, 8.069, -2.193], [-1.553, 8.069, -2.193], [3.106, 5.38, -2.193], [0.0, 5.38, -2.193], [0.0, 0.0, -2.193], [1.553, 2.69, -2.193], [-4.659, 8.069, -0.294], [-3.106, 10.759, -0.294], [1.553, 8.069, -0.294], [-1.553, 8.069, -0.294], [3.106, 5.38, -0.294], [0.0, 5.38, -0.294], [0.0, 0.0, -0.294], [1.553, 2.69, -0.294], [-1.553, 11.656, 0.294], [1.553, 0.897, 0.294], [0.0, 8.966, 0.294], [-3.106, 8.966, 0.294], [1.553, 6.276, 0.294], [-1.553, 6.276, 0.294], [3.106, 3.586, 0.294], [0.0, 3.586, 0.294], [-1.553, 11.656, 2.193], [1.553, 0.897, 2.193], [0.0, 8.966, 2.193], [-3.106, 8.966, 2.193], [1.553, 6.276, 2.193], [-1.553, 6.276, 2.193], [3.106, 3.586, 2.193], [0.0, 3.586, 2.193], [-4.659, 8.069, 2.781], [-3.106, 10.759, 2.781], [1.553, 8.069, 2.781], [-1.553, 8.069, 2.781], [3.106, 5.38, 2.781], [0.0, 5.38, 2.781], [0.0, 0.0, 2.781], [1.553, 2.69, 2.781], [-4.652, 8.068, 4.657], [-3.1, 10.762, 4.658], [1.555, 8.06, 4.676], [-1.546, 8.062, 4.667], [3.1, 5.38, 4.675], [-0.002, 5.376, 4.675], [-0.002, 0.009, 4.663], [1.549, 2.7, 4.676], [-1.543, 11.66, 5.267], [1.558, 0.898, 5.264], [0.003, 8.969, 5.281], [-3.1, 8.966, 5.268], [1.546, 6.266, 5.31], [-1.555, 6.27, 5.294], [3.106, 3.59, 5.302], [-0.014, 3.587, 5.301], [1.562, 0.906, 7.125], [-3.084, 8.968, 7.129], [-1.526, 11.671, 7.13], [0.01, 8.968, 7.154], [-1.558, 6.255, 7.178], [-0.041, 3.59, 7.19], [3.102, 3.602, 7.191], [1.534, 6.25, 7.206], [-3.076, 10.77, 7.736], [1.531, 2.684, 7.751], [-1.544, 8.071, 7.762], [-6.183, 10.758, 7.776], [1.533, 8.056, 7.794], [-4.638, 8.091, 7.782], [-0.026, 5.37, 7.853], [3.087, 5.375, 7.872], [-3.079, 10.761, 9.569], [1.494, 2.701, 9.594], [-1.516, 8.017, 9.611], [0.074, 0.058, 9.632], [-4.563, 8.125, 9.637], [1.512, 8.026, 9.664], [-0.085, 5.382, 9.768], [3.058, 5.333, 9.808], [3.097, 3.478, 10.253], [-4.568, 11.646, 10.306], [-1.662, 6.296, 10.321], [-0.014, 3.56, 10.349], [-3.025, 9.014, 10.328], [-0.008, 9.033, 10.33], [1.484, 6.262, 10.373], [-1.518, 11.677, 10.422], [3.04, 1.939, 11.684], [-1.474, 9.789, 11.723], [-2.846, 6.74, 12.143], [0.498, 3.7, 12.268], [-4.693, 9.984, 12.349], [1.272, 6.429, 12.43], [-1.241, 4.97, 13.664], [1.48, 1.735, 13.824], [3.96, 3.121, 13.906], [-0.21, 10.282, 13.955], [-2.567, 8.926, 13.96], [-0.259, 7.574, 14.851], [1.504, 4.361, 14.886], [-2.487, 11.394, 15.257], [-0.698, 2.771, 15.066], [-2.765, 6.531, 15.187], [-4.783, 9.989, 15.251], [1.824, 6.687, 16.544], [-0.249, 10.229, 16.666], [3.818, 3.111, 16.676], [-0.523, 5.328, 16.613], [-2.539, 8.884, 16.677], [1.476, 1.819, 16.568], [-0.374, 7.788, 17.993], [-2.463, 11.416, 18.16], [1.668, 4.205, 18.012], [-2.7, 6.431, 18.118], [-4.792, 10.077, 18.099], [-0.674, 2.884, 18.108], [-0.496, 5.316, 19.602], [-2.639, 8.937, 19.631], [1.564, 1.779, 19.573], [1.783, 6.657, 19.589], [-0.299, 10.268, 19.54], [3.911, 3.105, 19.661]]}, "structure_relaxed_in_r2scan": {"lattice_angstrom": [[4.659, 2.69, 0.0], [-6.212, 10.759, 0.0], [-0.975, 0.5, 36.658]], "species": ["Ga", "Ga", "Ga", "Sc", "Sc", "Sc", "Ga", "Ga", "Ga", "Ga", "Ga", "Ga", "Sc", "Sc", "Sc", "Ga", "Ga", "Ga", "Al", "Al", "Al", "Al", "Al", "Al", "Al", "Al", "N", "N", "N", "N", "N", "N", "N", "N", "Al", "Al", "Al", "Al", "Al", "Al", "Al", "Al", "N", "N", "N", "N", "N", "N", "N", "N", "Al", "Al", "Al", "Al", "Al", "Al", "Al", "Al", "N", "N", "N", "N", "N", "N", "N", "N", "Al", "Al", "Al", "Al", "Al", "Al", "Al", "Al", "N", "N", "N", "N", "N", "N", "N", "N", "Al", "Al", "Al", "Al", "Al", "Al", "Al", "Al", "N", "N", "N", "N", "N", "N", "N", "N", "Al", "Al", "Al", "Al", "Al", "Al", "Al", "Al", "N", "N", "N", "N", "N", "N", "N", "N", "Al", "Al", "Al", "Al", "Al", "Al", "Al", "Al", "N", "N", "N", "N", "N", "N", "N", "N", "Al", "Al", "Al", "Al", "Al", "Al", "Al", "Al", "N", "N", "N", "N", "N", "N", "N", "N", "Al", "Al", "Al", "Al", "Al", "Al", "Al", "Al", "N", "N", "N", "N", "N", "N", "N", "N", "Sc", "Sc", "Sc", "Ga", "Sc", "Ga", "Ga", "Ga", "Ga", "Ga", "Ga", "Sc", "Sc", "Sc", "Ga", "Ga", "Ga", "Ga", "Ga", "Ga", "Ga", "Ga", "Ga", "Ga", "Ga", "Ga", "Sc", "Sc", "Sc", "Ga", "Ga", "Ga", "Ga", "Ga", "Ga"], "cartesian_positions_angstrom": [[0.326, 2.398, -15.676], [-3.8, 9.568, -15.65], [-1.72, 5.964, -15.683], [0.584, 7.333, -15.61], [2.689, 3.697, -15.492], [-1.491, 10.944, -15.522], [-3.79, 7.153, -14.289], [-3.884, 11.889, -14.168], [-1.903, 3.559, -14.153], [0.47, 4.89, -14.135], [-1.37, 8.54, -13.795], [-1.636, 13.237, -13.409], [0.251, 2.455, -12.894], [-1.731, 6.019, -12.847], [-3.768, 9.433, -12.822], [0.662, 7.206, -12.538], [2.517, 3.919, -12.46], [-1.477, 10.828, -12.444], [-1.547, 8.075, -10.391], [0.034, 5.421, -10.343], [0.024, 0.025, -10.27], [3.118, 5.324, -10.271], [-0.049, 10.76, -10.27], [-3.034, 10.801, -10.256], [1.501, 8.03, -10.266], [1.628, 2.743, -10.24], [-1.578, 6.266, -9.751], [-3.111, 8.964, -9.73], [0.006, 3.605, -9.724], [1.586, 0.92, -9.693], [-0.032, 8.962, -9.67], [1.579, 6.242, -9.64], [-1.539, 11.713, -9.578], [3.164, 3.575, -9.552], [-1.564, 6.272, -7.809], [-3.11, 8.961, -7.795], [-0.004, 3.592, -7.787], [-0.015, 8.963, -7.776], [1.56, 0.902, -7.764], [1.559, 6.264, -7.757], [-1.547, 11.673, -7.715], [3.126, 3.584, -7.697], [-1.565, 8.059, -7.196], [1.548, 8.069, -7.192], [-0.013, 5.382, -7.192], [-3.106, 10.751, -7.173], [1.546, 2.694, -7.167], [-4.651, 8.064, -7.171], [-1.543, 2.699, -7.155], [-6.188, 10.769, -7.127], [-4.653, 8.064, -5.273], [-3.106, 10.753, -5.271], [1.551, 8.07, -5.285], [-1.557, 8.064, -5.286], [3.108, 5.388, -5.264], [-0.007, 5.382, -5.283], [0.01, 0.003, -5.247], [1.548, 2.691, -5.267], [-1.55, 11.651, -4.679], [1.562, 0.9, -4.67], [-0.003, 8.96, -4.686], [-3.104, 8.962, -4.679], [1.548, 6.278, -4.685], [-1.557, 6.275, -4.684], [3.105, 3.589, -4.678], [0.001, 3.593, -4.675], [-1.553, 11.656, -2.781], [1.553, 0.897, -2.781], [0.0, 8.966, -2.781], [-3.106, 8.966, -2.781], [1.553, 6.276, -2.781], [-1.553, 6.276, -2.781], [3.106, 3.586, -2.781], [0.0, 3.586, -2.781], [-4.659, 8.069, -2.193], [-3.106, 10.759, -2.193], [1.553, 8.069, -2.193], [-1.553, 8.069, -2.193], [3.106, 5.38, -2.193], [0.0, 5.38, -2.193], [0.0, 0.0, -2.193], [1.553, 2.69, -2.193], [-4.659, 8.069, -0.294], [-3.106, 10.759, -0.294], [1.553, 8.069, -0.294], [-1.553, 8.069, -0.294], [3.106, 5.38, -0.294], [0.0, 5.38, -0.294], [0.0, 0.0, -0.294], [1.553, 2.69, -0.294], [-1.553, 11.656, 0.294], [1.553, 0.897, 0.294], [0.0, 8.966, 0.294], [-3.106, 8.966, 0.294], [1.553, 6.276, 0.294], [-1.553, 6.276, 0.294], [3.106, 3.586, 0.294], [0.0, 3.586, 0.294], [-1.553, 11.656, 2.193], [1.553, 0.897, 2.193], [0.0, 8.966, 2.193], [-3.106, 8.966, 2.193], [1.553, 6.276, 2.193], [-1.553, 6.276, 2.193], [3.106, 3.586, 2.193], [0.0, 3.586, 2.193], [-4.659, 8.069, 2.781], [-3.106, 10.759, 2.781], [1.553, 8.069, 2.781], [-1.553, 8.069, 2.781], [3.106, 5.38, 2.781], [0.0, 5.38, 2.781], [0.0, 0.0, 2.781], [1.553, 2.69, 2.781], [-4.654, 8.068, 4.667], [-3.102, 10.761, 4.668], [1.553, 8.058, 4.689], [-1.548, 8.061, 4.68], [3.098, 5.378, 4.688], [-0.004, 5.375, 4.687], [-0.004, 0.008, 4.676], [1.548, 2.7, 4.69], [-1.545, 11.659, 5.25], [1.558, 0.897, 5.251], [0.002, 8.97, 5.265], [-3.102, 8.967, 5.252], [1.545, 6.264, 5.294], [-1.557, 6.269, 5.28], [3.106, 3.589, 5.29], [-0.015, 3.586, 5.285], [1.562, 0.904, 7.134], [-3.087, 8.97, 7.135], [-1.526, 11.669, 7.132], [0.007, 8.967, 7.161], [-1.562, 6.252, 7.188], [-0.043, 3.588, 7.198], [3.1, 3.599, 7.209], [1.531, 6.246, 7.215], [-3.074, 10.772, 7.71], [1.527, 2.681, 7.727], [-1.549, 8.07, 7.726], [-6.184, 10.755, 7.741], [1.528, 8.052, 7.76], [-4.64, 8.09, 7.75], [-0.029, 5.366, 7.82], [3.087, 5.376, 7.839], [-3.075, 10.768, 9.573], [1.495, 2.69, 9.599], [-1.53, 8.02, 9.6], [0.07, 0.05, 9.623], [-4.571, 8.117, 9.635], [1.501, 8.023, 9.662], [-0.089, 5.38, 9.776], [3.056, 5.331, 9.82], [3.099, 3.479, 10.191], [-4.576, 11.637, 10.258], [-1.67, 6.297, 10.257], [-0.009, 3.559, 10.322], [-3.036, 9.012, 10.267], [-0.02, 9.022, 10.263], [1.48, 6.26, 10.335], [-1.516, 11.677, 10.359], [3.066, 1.95, 11.706], [-1.478, 9.793, 11.72], [-2.82, 6.707, 12.158], [0.554, 3.716, 12.265], [-4.666, 10.009, 12.282], [1.279, 6.476, 12.462], [-1.16, 5.026, 13.594], [1.478, 1.717, 13.789], [3.977, 3.127, 13.895], [-0.202, 10.315, 13.923], [-2.584, 8.93, 13.921], [-0.273, 7.621, 14.882], [1.566, 4.33, 14.928], [-2.48, 11.41, 15.209], [-0.683, 2.813, 15.062], [-2.742, 6.523, 15.172], [-4.769, 10.007, 15.226], [1.856, 6.688, 16.523], [-0.226, 10.251, 16.644], [3.833, 3.119, 16.666], [-0.487, 5.343, 16.592], [-2.522, 8.912, 16.666], [1.503, 1.81, 16.569], [-0.339, 7.784, 18.015], [-2.444, 11.44, 18.135], [1.697, 4.242, 18.031], [-2.673, 6.449, 18.09], [-4.769, 10.094, 18.098], [-0.635, 2.906, 18.098], [-0.487, 5.334, 19.592], [-2.608, 8.94, 19.625], [1.585, 1.81, 19.568], [1.821, 6.685, 19.576], [-0.278, 10.279, 19.534], [3.926, 3.142, 19.653]]}}, {"contact_face": "(111)", "contact_strains_percent": [-6.6, -6.6], "area_angstrom2": 25.1, "formula": "Al27Ga17N27Sc6", "electron_barrier_eV": 3.01, "hole_barrier_eV": 2.6, "interface_energy_J_per_m2": 1.25, "rough_electron_barrier_at_the_opposite_face_eV": 2.01, "k_mesh": [6, 6, 1], "largest_force_eV_per_angstrom": 0.026, "relaxation_settled": true, "thickest_mixed_layer_angstrom": 0.0, "contact_atoms": 23, "contact_atoms_over_3.6_angstrom_from_the_semiconductors": 16, "structure_from_the_learned_potential": {"lattice_angstrom": [[4.659, 2.69, 0.0], [-4.659, 2.69, 0.0], [-0.112, -2.589, 37.702]], "species": ["Ga", "Ga", "Ga", "Sc", "Sc", "Ga", "Ga", "Ga", "Al", "Al", "Al", "N", "N", "N", "Al", "Al", "Al", "N", "N", "N", "Al", "Al", "Al", "N", "N", "N", "Al", "Al", "Al", "N", "N", "N", "Al", "Al", "Al", "N", "N", "N", "Al", "Al", "Al", "N", "N", "N", "Al", "Al", "Al", "N", "N", "N", "Al", "Al", "Al", "N", "N", "N", "Al", "Al", "Al", "N", "N", "N", "Ga", "Ga", "Sc", "Ga", "Sc", "Ga", "Ga", "Ga", "Sc", "Ga", "Ga", "Ga", "Sc", "Ga", "Ga"], "cartesian_positions_angstrom": [[0.022, 0.873, -15.212], [-2.307, 2.238, -15.227], [2.363, 2.25, -15.164], [0.02, 3.563, -15.254], [-3.088, 3.568, -12.807], [-0.737, 4.92, -12.756], [1.567, 3.543, -12.75], [-0.778, 2.235, -12.736], [4.63, 2.676, -10.236], [1.554, 2.721, -10.239], [-1.522, 2.672, -10.231], [1.554, 0.895, -9.752], [3.106, 3.584, -9.631], [0.002, 3.588, -9.628], [1.553, 0.897, -7.76], [-1.553, 0.896, -7.721], [0.001, 3.587, -7.72], [0.01, 0.005, -7.18], [1.553, 2.679, -7.18], [-1.561, 2.695, -7.181], [-1.557, 2.693, -5.259], [0.005, 0.002, -5.258], [1.554, 2.684, -5.258], [1.552, 0.896, -4.686], [-1.552, 0.897, -4.696], [0.0, 3.585, -4.696], [1.553, 0.897, -2.781], [-1.553, 0.897, -2.781], [0.0, 3.586, -2.781], [-1.553, 2.69, -2.193], [0.0, 0.0, -2.193], [1.553, 2.69, -2.193], [-1.553, 2.69, -0.294], [0.0, 0.0, -0.294], [1.553, 2.69, -0.294], [1.553, 0.897, 0.294], [-1.553, 0.897, 0.294], [0.0, 3.586, 0.294], [1.553, 0.897, 2.193], [-1.553, 0.897, 2.193], [0.0, 3.586, 2.193], [-1.553, 2.69, 2.781], [0.0, 0.0, 2.781], [1.553, 2.69, 2.781], [-1.55, 2.69, 4.675], [-0.0, -0.0, 4.678], [1.554, 2.691, 4.678], [1.555, 0.895, 5.27], [-1.552, 0.898, 5.281], [-0.0, 3.586, 5.281], [-3.102, 3.585, 7.157], [-1.552, 0.9, 7.175], [-0.002, 3.586, 7.175], [1.553, 2.681, 7.769], [0.008, 0.006, 7.77], [-1.558, 2.694, 7.791], [1.549, 2.666, 9.648], [0.021, 0.017, 9.65], [-1.565, 2.7, 9.686], [0.002, 3.596, 10.22], [3.11, 3.578, 10.221], [-3.105, 3.588, 10.357], [0.255, 3.83, 12.16], [2.887, 3.347, 12.164], [1.54, 0.918, 12.523], [-0.775, 2.242, 13.696], [-0.762, 4.913, 14.689], [1.174, 2.385, 15.148], [-2.711, 2.309, 15.167], [-0.851, 2.378, 17.107], [1.482, 3.69, 17.666], [1.483, 1.008, 17.442], [3.828, 2.384, 17.667], [-3.97, 2.328, 20.025], [-1.651, 3.675, 20.045], [-1.631, 0.993, 20.022], [0.673, 2.328, 20.06]]}, "structure_relaxed_in_r2scan": {"lattice_angstrom": [[4.659, 2.69, 0.0], [-4.659, 2.69, 0.0], [-0.112, -2.644, 37.725]], "species": ["Ga", "Ga", "Ga", "Sc", "Sc", "Ga", "Ga", "Ga", "Al", "Al", "Al", "N", "N", "N", "Al", "Al", "Al", "N", "N", "N", "Al", "Al", "Al", "N", "N", "N", "Al", "Al", "Al", "N", "N", "N", "Al", "Al", "Al", "N", "N", "N", "Al", "Al", "Al", "N", "N", "N", "Al", "Al", "Al", "N", "N", "N", "Al", "Al", "Al", "N", "N", "N", "Al", "Al", "Al", "N", "N", "N", "Ga", "Ga", "Sc", "Ga", "Sc", "Ga", "Ga", "Ga", "Sc", "Ga", "Ga", "Ga", "Sc", "Ga", "Ga"], "cartesian_positions_angstrom": [[0.022, 0.889, -15.264], [-2.324, 2.266, -15.259], [2.342, 2.263, -15.218], [0.008, 3.582, -15.256], [-3.1, 3.591, -12.859], [-0.759, 4.942, -12.779], [1.554, 3.576, -12.757], [-0.777, 2.255, -12.766], [4.631, 2.666, -10.267], [1.547, 2.724, -10.266], [-1.516, 2.67, -10.266], [1.555, 0.893, -9.745], [3.107, 3.582, -9.635], [-0.001, 3.585, -9.618], [1.554, 0.894, -7.784], [-1.552, 0.894, -7.746], [0.0, 3.584, -7.736], [0.009, 0.004, -7.172], [1.555, 2.677, -7.173], [-1.562, 2.691, -7.172], [-1.557, 2.69, -5.267], [0.004, 0.002, -5.267], [1.554, 2.683, -5.268], [1.554, 0.896, -4.679], [-1.553, 0.895, -4.687], [0.0, 3.585, -4.689], [1.553, 0.897, -2.781], [-1.553, 0.897, -2.781], [0.0, 3.586, -2.781], [-1.553, 2.69, -2.193], [0.0, 0.0, -2.193], [1.553, 2.69, -2.193], [-1.553, 2.69, -0.294], [0.0, 0.0, -0.294], [1.553, 2.69, -0.294], [1.553, 0.897, 0.294], [-1.553, 0.897, 0.294], [0.0, 3.586, 0.294], [1.553, 0.897, 2.193], [-1.553, 0.897, 2.193], [0.0, 3.586, 2.193], [-1.553, 2.69, 2.781], [0.0, 0.0, 2.781], [1.553, 2.69, 2.781], [-1.55, 2.691, 4.683], [0.0, 0.001, 4.686], [1.554, 2.693, 4.686], [1.556, 0.898, 5.26], [-1.552, 0.9, 5.271], [0.0, 3.588, 5.271], [-3.098, 3.588, 7.159], [-1.551, 0.903, 7.18], [-0.0, 3.589, 7.179], [1.554, 2.684, 7.75], [0.011, 0.01, 7.744], [-1.556, 2.696, 7.768], [1.551, 2.674, 9.652], [0.021, 0.02, 9.644], [-1.561, 2.7, 9.688], [0.004, 3.603, 10.185], [3.112, 3.579, 10.185], [-3.105, 3.591, 10.317], [0.214, 3.881, 12.146], [2.921, 3.315, 12.149], [1.534, 0.931, 12.475], [-0.788, 2.264, 13.634], [-0.77, 4.939, 14.709], [1.145, 2.38, 15.106], [-2.71, 2.287, 15.102], [-0.849, 2.353, 17.064], [1.476, 3.678, 17.675], [1.496, 0.99, 17.387], [3.819, 2.369, 17.651], [-4.003, 2.284, 20.043], [-1.685, 3.638, 20.027], [-1.673, 0.949, 20.051], [0.641, 2.288, 20.031]]}}], "notes_on_the_results": {"notes": ["the search could add or remove atoms at the chemical potentials given, as if from a reservoir, and the interface energy includes what that gained; had the two crystals been their only source, with pure elements left over, the same cells would give 1.77 J/m², or less if those elements reacted in turn"]}, "run_times": ["structure search with the learned potential PET-MAD, 3 runs (77 to 239 atoms): 462 to 1,154 s each on 16 vCPUs (AMD EPYC).", "r²SCAN relaxation in our DFT code, 3 runs (77 to 239 atoms): 161 to 723 s each on 16 vCPUs (AMD EPYC).", "r²SCAN single point in our DFT code (239 atoms): 2,046 s on 16 vCPUs (Intel Xeon).", "r²SCAN single point in our DFT code, 2 runs (77 to 197 atoms): 66 to 157 s each on 16 vCPUs (AMD EPYC, Intel Xeon)."]}